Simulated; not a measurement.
{"formula": "LaMnF7", "space_group": "P2_1/c", "property": "magnetic ground state among collinear orders", "method": {"name": "r²SCAN+U (U = 1.7 eV on Mn)", "program": "dft", "known_error": "On oxides and halides with a U in our tests, it told rightly whether a magnet has a net moment or is an antiferromagnet in 158 of 184, missed measured ordered moments by 0.3 μB on average, and gave an order to 10 of 11 that really have none. Its competing phases and elements may have used one too. Put on one zero, their energies agreed within 0.13 meV per atom in nine of ten, but about one magnetic run in fifty ended in another state."}, "notes": ["The moments are spins alone, and a site's is that within a sphere whose radius is about 0.4 of its atom's shortest bond.", "In our tests on five chlorides and bromides, the gap in r²SCAN with a U was up to 1.5 eV too narrow. We have tested no fluoride, whose gap may be several eV too narrow."], "caution": "Some of these results are doubtful; see the notes after them.", "values": {"magnetic_order": "antiferromagnetic", "kind_of_order_is_decided_in_this_method": false, "net_moment_μB_per_formula_unit": 0.0, "site_moments_μB": {"Mn": [2.49, -2.49]}, "list_of_orders": [{"order": "the ground state's order (spins opposed in all of the Mn–Mn pairs at 5.34 Å, half at 5.42 Å, all at 5.45 Å and none at 6.11 Å)", "energy_meV_per_magnetic_atom": -0.7}, {"order": "spins opposed in half of the Mn–Mn pairs at 5.34 Å, 1/4 at 5.42 Å, all at 5.45 Å and none at 6.11 Å", "energy_meV_per_magnetic_atom": -0.5}, {"order": "spins opposed in none of the Mn–Mn pairs at 5.34 Å, all at 5.42 Å, half at 5.45 Å and half at 6.11 Å", "energy_meV_per_magnetic_atom": -0.5}, {"order": "spins opposed in half of the Mn–Mn pairs at 5.34 Å, 3/4 at 5.42 Å, half at 5.45 Å and half at 6.11 Å", "energy_meV_per_magnetic_atom": -0.5}, {"order": "parallel spins", "energy_meV_per_magnetic_atom": 0}]}, "structure": {"cell": {"a": 9.113, "b": 5.428, "c": 12.212, "beta": 118.92}, "sites": [["La", "4e", 0.1904, 0.238, 0.2619], ["Mn", "4e", 0.2768, 0.7436, 0.042], ["F", "4e", 0.0407, 0.6297, 0.7237], ["F", "4e", 0.0506, 0.7372, 0.954], ["F", "4e", 0.2673, 0.5616, 0.163], ["F", "4e", 0.2713, 0.0198, 0.1225], ["F", "4e", 0.2888, 0.5728, 0.4234], ["F", "4e", 0.2848, 0.0358, 0.4638], ["F", "4e", 0.4969, 0.2387, 0.3675]], "relaxed_in": "r²SCAN+U (U = 1.7 eV on Mn)", "starting_structure": "a guess, made by putting other elements into another crystal's structure, and relaxing or resizing it with learned potentials"}, "ground_state": {"method": "r²SCAN+U", "program": "dft", "energy_above_hull_meV_per_atom": 0}, "notes_on_the_results": {"notes": ["By their coarse meshes of k-points, the list's energies can be several meV off.", "The lowest orders that were compared lie within 1 meV per magnetic atom of each other, so in this method the crystal would order only below about 10 K, if at all, unless other pairs of spins couple more strongly.", "The magnetic order is undecided, since the lowest states are too close to rank with confidence. One of them has a net moment of 1.5 μB per formula unit, and the values are for another. Spins are opposed in all of the Mn–Mn pairs at 5.34 Å and in half at 5.42 Å. The spins form alternating (100) layers, 3.6 to 4.4 Å apart.", "This is the lowest state found from 14 collinear starts. The list's distances and energies, per Mn, are from rougher runs with fewer k-points, on the structure relaxed from parallel spins. With the full k-points, and relaxed only where that promised a gain, this state lies 0.7 meV per Mn below parallel spins. Relaxing this order promised next to no gain, so its structure is the one to which the parallel start relaxed. The gap depends on the order: in r²SCAN+U and on the same k-points, another state, with a net moment of 1.5 μB per formula unit, has a gap that is 0.09 eV narrower. In the rougher runs, an opposed order at −0.7 meV per Mn has a gap in r²SCAN+U that is 0.16 eV wider than parallel spins'. The list leaves out further states, from −0.5 up."]}}